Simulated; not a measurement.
{"formula": "Bi4V2O11", "space_group": "Cm", "property": "piezoelectric response", "method": {"name": "r²SCAN, from the Berry phases and stresses of strained cells, the Born charges and the vibrations at Γ, at 0 K", "program": "dft", "known_error": "In our tests of r²SCAN on three crystals like wurtzite, d₃₃ was 2 to 20% from the measured one, and a soft crystal's coefficients, or those whose electrons' and atoms' parts largely cancel, can be much further off."}, "notes": ["The coefficients are the independent ones of one domain, in Voigt's notation, with x along a and y in the plane of a and b. e is for a held strain, and d for a free crystal.", "The values leave out spin–orbit coupling.", "The remaining notes are on the crystal's structure and ground state.", "With spin–orbit coupling a gap in r²SCAN is usually too narrow, so it needn't be nearer the real one than the gap without."], "caution": "The crystal's structure or ground state is in some doubt; see the notes after the results.", "structure": {"cell": {"a": 5.68, "b": 15.153, "c": 5.63, "beta": 92.21}, "sites": [["Bi", "4b", 0, 0.1612, 0], ["Bi", "4b", 0.0706, 0.3238, 0.4774], ["V", "2a", 0.0725, 0, 0.5125], ["V", "2a", 0.502, 0, 0.9422], ["O", "2a", 0.2795, 0, 0.119], ["O", "2a", 0.3731, 0, 0.6435], ["O", "2a", 0.9185, 0, 0.7546], ["O", "4b", 0.132, 0.3988, -0.0022], ["O", "4b", 0.3007, 0.2471, 0.2246], ["O", "4b", 0.3202, 0.2501, 0.7071], ["O", "4b", 0.4914, 0.4023, 0.3817]], "relaxed_in": "r²SCAN", "starting_structure": "a calculated one from the Alexandria database"}, "values": {"largest_longitudinal_e_C_per_m2": 2.96, "largest_longitudinal_d_pC_per_N": 48.6, "largest_shear_d_pC_per_N": 43.0, "size_of_hydrostatic_d_pC_per_N": 48.9, "largest_longitudinal_g_mV_m_per_N": 119, "largest_thickness_coupling_k2_percent": 35.0, "largest_shear_thickness_coupling_k2_percent": 13.2, "largest_clamped_film_e31f_C_per_m2": 1.14, "largest_harvesting_figure_GPa": 3.6, "e_C_per_m2": {"e11": -2.08, "e12": -1.58, "e13": -1.0, "e15": 0.44, "e24": 0.73, "e26": -0.97, "e31": 0.7, "e32": 1.0, "e33": 2.24, "e35": -0.68}, "d_pC_per_N": {"d11": -19.9, "d12": -5.5, "d13": -8.8, "d15": 22.6, "d24": 28.8, "d26": -14.3, "d31": 4.6, "d32": -4.3, "d33": 34.6, "d35": -38.5}, "elastic_constants_GPa": {"C11": 94.9, "C12": 43.6, "C13": 27.2, "C22": 83.4, "C23": 37.3, "C33": 93.0, "C44": 20.2, "C55": 41.2, "C66": 47.3, "C15": 13.0, "C25": 3.5, "C35": 24.7, "C46": -10.1}}, "ground_state": {"method": "r²SCAN", "program": "dft", "energy_above_hull_meV_per_atom": 17, "magnetic_order": "none"}, "notes_on_the_results": {"notes": ["The longitudinal e is largest in size along (x, y, z) = (−0.58, 0.00, 0.81), at +2.96 C/m². Of that, −0.51 comes from the electrons with the atoms held, and +3.47 from the atoms' shifts.", "A plate's most nearly longitudinal thickness vibration has a coupling k² of up to 35.0%, with the plate's normal along (x, y, z) = (−0.59, 0.00, 0.80). Along it, the static permittivity with the cell held is 29.7, and the stiffness against stretching is 61 GPa. A shear thickness vibration's k² is up to 13.2%, with the normal along (x, y, z) = (0.08, 0.00, 1.00). Its motion is along (x, y, z) = (0.94, 0.00, −0.34), with an e of 1.27 C/m² in size and a stiffness at zero field of 30.5 GPa. The static permittivity along that normal is 39.2.", "In a film that its substrate holds in the plane, the transverse coefficient e₃₁,f, which is the charge on its faces for a stretch in the plane, is up to 1.14 C/m² in size, with the film's normal along (x, y, z) = (−0.94, 0.00, 0.34). With that normal, e₃₁,f is +1.14 C/m² for a stretch along (x, y, z) = (0.34, 0.00, 0.94), against +0.52 for one across that. Of the +1.14, −0.11 comes from the electrons with the atoms held, and +1.25 from the atoms' shifts. The harvesting figure e₃₁,f²/ε is up to 3.6 GPa, with the normal along (x, y, z) = (−0.94, 0.00, 0.33), where the film's relative permittivity is 40.5.", "In size, the largest longitudinal d is 48.6 pC/N, along (x, y, z) = (−0.51, 0.00, 0.86). The largest voltage coefficient g of a plate with electrodes on its faces, which is d over the free crystal's permittivity, both along its normal, is 119 mV m/N, along (x, y, z) = (−0.58, 0.00, 0.81). The largest shear coefficient of any cut is 43.0 pC/N in size, with the field along (x, y, z) = (0.25, 0.00, 0.97), and the shear in a plane that contains the field. The hydrostatic coefficient, which is the polarisation that an equal pressure on all sides gives, is 48.9 pC/N in size.", "The remaining notes are on the crystal's structure and ground state.", "The crystal's relaxation moved far from the starting structure.", "Such an estimate is often off by about 10 meV per atom. The estimate rests on a structure that a learned potential relaxed, and DFT didn't.", "Another structure of this formula, one from the Materials Project in space group P2_1/c, lies 11 meV per atom below the crystal.", "Without spin–orbit coupling, a wide gap in r²SCAN of an oxide of Bi is typically within about 10% of the measured edge of absorption."]}, "run_times": {"this_property": ["r²SCAN DFPT Γ-point phonons, permittivity and Born charges with their ground state (17 atoms, 75 k-points, 75-point k-mesh for the density and further k-points of its own for the field's response): 86 s on 16 vCPUs (AMD EPYC).", "r²SCAN single point with Berry-phase polarisation, 5 runs (17 atoms, 5×5×5 k-mesh): 61 to 65 s each on 4 vCPUs (AMD EPYC), summing to 5.2 min.", "r²SCAN single point with Berry-phase polarisation, 4 runs (17 atoms, 5×5×5 k-mesh): 46 to 66 s each on 16 vCPUs (AMD EPYC), summing to 3.7 min.", "Together these used 1.7 vCPU-hours."]}}